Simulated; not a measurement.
{"formula": "Bi4GeS7", "space_group": "P-3m1", "property": "thermal expansion", "method": {"name": "harmonic phonons by finite displacements in r²SCAN+rVV10", "program": "Our DFT code for the forces and phonopy 4.13 for the interpolation, with our own scripts for the force constants and sums", "known_error": "In our tests of r²SCAN, 11 of 136 crystals with a measured structure had an imaginary mode, and in 7 crystals whose lowest mode was at 20i to 73i cm⁻¹, VASP's lay within 9 cm⁻¹ of it."}, "notes": ["The vibrations are calculated without spin–orbit coupling, which can shift them with such heavy atoms.", "The remaining notes are on the crystal's structure and ground state.", "The ground state's two gaps alone don't show whether spin–orbit coupling has inverted the bands.", "Without spin–orbit coupling, the gap in r²SCAN+rVV10 of a compound of Pb, Bi or Po can be far wider than the real one, as it is in PbTe and Bi₂Te₃.", "With spin–orbit coupling a gap in r²SCAN+rVV10 is usually too narrow, unless the bands are inverted, so it needn't be nearer the real one than the gap without."], "caution": "Some of these results are doubtful; see the notes after them.", "structure": {"cell": {"a": 3.984, "c": 21.875}, "sites": [["Bi", "2d", "1/3", "2/3", 0.1546], ["Bi", "2d", "1/3", "2/3", 0.4142], ["Ge", "1a", 0, 0, 0], ["S", "1b", 0, 0, 0.5], ["S", "2c", 0, 0, 0.2208], ["S", "2d", "1/3", "2/3", 0.652], ["S", "2d", "1/3", "2/3", 0.9321]], "relaxed_in": "r²SCAN+rVV10", "starting_structure": "a calculated one, made by putting other elements into a structure from the Materials Project or the Crystallography Open Database and relaxing it with the learned potential PET-OMat"}, "values": {"mean_linear_expansion_at_300_K_1e-6_per_K": null}, "ground_state": {"method": "r²SCAN+rVV10", "program": "our DFT code", "energy_above_hull_meV_per_atom": 55, "magnetic_order": "none"}, "notes_on_the_results": {"notes": ["No expansion was calculated, since the quasi-harmonic approximation needs every phonon to be real.", "There are imaginary modes at 4 of the 4 wavevectors that were calculated. The lowest calculated mode is 83i cm⁻¹ at M. It has 53% of its kinetic energy on Ge and 44% on S. Ge moves furthest. So the crystal would distort at 0 K, unless zero-point motion prevents it. Heat can make such a structure stable, which harmonic phonons can't show."]}, "run_times": {"this_property": ["Our DFT code, r²SCAN+rVV10 single point (12 atoms, 216 k-points): 20 s on 4 vCPUs (AMD EPYC).", "Our DFT code, r²SCAN+rVV10 single point, 46 runs: from 21 s (12 atoms, 216 k-points) to 59 s (24 atoms, 108 k-points) on 16 vCPUs (AMD EPYC), summing to 32 min.", "Our DFT code, r²SCAN DFPT permittivity and Born charges with their ground state (12 atoms, 144 k-points, further k-points of its own for the field's response): 46 s on 16 vCPUs (AMD EPYC).", "phonopy, phonon spectrum and thermal properties from given force constants (12 atoms): 4 s on 4 vCPUs (AMD EPYC).", "phonopy, phonon density of states from given force constants (12 atoms): 3 s on 4 vCPUs (AMD EPYC).", "Together these used 8.8 vCPU-hours."]}}